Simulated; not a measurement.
{"property": "adsorption energy", "adsorbate": "thiophene", "adsorbate_name": "thiophene", "adsorbate_formula": "C4H4S", "surface": "bare C54-TiSi₂(001)", "series": ["Adsorption of aromatic rings on bare C54-TiSi₂(001), changing the ring", "Adsorption of thiophene on bare silicides and aluminides, changing the compound"], "definition": "The energy of the slab with one adsorbate, less those of the relaxed clean slab and the free adsorbate, so that a negative one means binding. It has no zero-point, thermal or spin–orbit term.", "method": "Plane-wave PAW DFT, with a dipole correction and Gaussian smearing of 0.2 eV, extrapolated to none. r²SCAN+rVV10 relaxed the slabs at a cutoff of 570 eV with a shifted 2×2 mesh, and their energies are single points with a Γ-centred 3×3 mesh. rev-vdW-DF2, vdW-DF2 and optB88-vdW each relaxed the lowest structure and its references again, with no search of its own (so a looser form may be lower in it) and with the slab scaled to its own lattice, at 510 eV (570 for vdW-DF2 and optB88-vdW). The free adsorbate is in a box, at Γ with 0.01 eV of smearing, relaxed from a conformer that the learned potential OrbMol chose. The DFT code's cutoffs are the middle of a smooth edge, and its single points have its search for lower electronic states. The slab's runs have no spin.", "slab": "The slab was cut from the bulk crystal, with 4 atomic layers. The lowest 2 are held at the bulk's places. Its cell has 32 Ti and 64 Si, and one adsorbate on one side, which is 0.64 per nm².", "search": "The learned potential PET-MAD with D3 and another learned potential proposed poses from 240 starts and 64 further moves. DFT took a few steps in 10 trials, and went on to relax 3. The search was for the whole molecule, and didn't look for its reactions, whose products may lie much lower. Starts were put in contact, so a barrier may lie between the gas and a structure here.", "known_errors": "This sort of face wasn't checked against measurements. On others r²SCAN+rVV10 mostly bound small adsorbates too strongly, with mean errors of 23% for atoms, radicals and CO on bare metals, 31% for other molecules there and 41% on bare conducting compounds. Against the RPA on its own structures, on Cu, Ru, Mo and TiN, r²SCAN+rVV10 bound molecules more strongly by 0.42 eV on average (44%, in 38 cases), and atoms and radicals by 0.45 eV (12%, in 17). rev-vdW-DF2 did so by 21% and 13%. In 70 random cases, two searches that were at least as thorough as this one differed by over 0.05 eV in five (by up to 1.2 eV, or about 50%), and in a sixth only one of them found a minimum with the molecule whole. So a lower structure is missed in a few per cent or more. In 25 cases, 1.3 to 2 times the area moved the energy by 0.02 eV on average (1%), and 0.19 at most. On ten metallic faces two more held layers moved CO's and O's energies by 0.06 eV on average (2%), and by 0.13 at most.", "notes": ["This four-layer slab takes a slight (2×1) distortion, which is calculated and not a measured one.", "The energies here count from a higher, metastable form."], "adsorption_energy_eV": {"r²SCAN+rVV10": -1.78, "rev-vdW-DF2": -1.74, "vdW-DF2": null, "optB88-vdW": -1.73}, "why_null": {"vdW-DF2": "The slab doesn't keep its form in that functional, where atoms of the clean one moved by up to 1.4 Å."}, "agreement": "The 3 functionals agree on the sign. They span 0.05 eV, or 3% of r²SCAN+rVV10's value.", "log10_of_the_desorption_rate_per_s": {"about": "Only an estimate, which takes the binding energy for the barrier. Its prefactor of 1e16 per second is assumed, and could be off by two or three powers of ten. Each 0.1 eV of error in the energy is about another, and r²SCAN+rVV10 mostly binds too strongly, so the true rate is probably higher, and may lie outside the range. A reaction may come first.", "150 °C": {"r²SCAN+rVV10": -5, "range_over_the_functionals": [-5, -5]}, "300 °C": {"r²SCAN+rVV10": 0, "range_over_the_functionals": [0, 1]}}, "in_r²SCAN+rVV10": {"geometry": {"about": "A bond here is a distance within 0.4 Å of the sum of two covalent radii, or 0.3 Å with H.", "binding": "Its S is bonded to 1 Ti of the surface; 2 of its C are each bonded to 1 Si of the surface; 2 of its C are each bonded to 1 Ti of the surface.", "bonds_to_the_surface": {"adsorbate S (which had bonds to 2 C) to surface Ti": {"ang": [2.65], "bond_index_ICOBI": [0.38]}, "adsorbate C (which had bonds to 1 C, 1 H and 1 S) to surface Si": {"ang": [1.95, 1.95], "bond_index_ICOBI": [0.72, 0.72]}, "adsorbate C (which had bonds to 2 C and 1 H) to surface Ti": {"ang": [2.66, 2.69], "bond_index_ICOBI": [0.15, 0.14]}}, "height_of_its_lowest_C_over_the_outermost_Si_and_Ti_ang": 2.1, "its_most_changed_bonds_free_and_adsorbed_ang": {"S–C": [[1.709, 1.842], [1.709, 1.841]], "C–C": [[1.368, 1.493], [1.368, 1.493], [1.417, 1.356]], "C–H": [[1.078, 1.092], [1.078, 1.092], [1.081, 1.084], [1.081, 1.083]]}, "largest_move_in_the_slab_but_for_H_ang": {"Si": 0.22}, "shortest_distance_to_its_periodic_images_ang": 8.35}, "parts_of_the_energy_eV": {"straining_the_slab": 0.4, "straining_the_adsorbate": 2.2, "joining_the_two_in_those_shapes": -4.38}, "rVV10's_term_within_the_whole_eV": -0.46, "bader_charges_e": {"net_on_the_adsorbate's_atoms": -1.5, "at_its_closest_bonds_before_and_after": {"adsorbate S (which had bonds to 2 C)": [0.26, -0.14], "adsorbate C (which had bonds to 1 C, 1 H and 1 S)": [-0.24, -0.64], "surface Si": [-0.66, 0.19], "adsorbate C (which had bonds to 2 C and 1 H)": [0.01, -0.14]}}, "dipole_of_the_free_adsorbate_debye": 0.51, "work_function_clean_and_covered_eV": [3.84, 3.66], "d_band_centre_of_the_clean_site_from_the_fermi_level_eV": {"Ti": 0.96}, "other_relaxed_structures": [{"binding": "Its S is bonded to 1 Ti of the surface; 1 of its C is bonded to 1 Si of the surface; 1 of its C is bonded to 1 Si and 1 Ti of the surface.", "closest_bonds": ["adsorbate S (which had bonds to 2 C) to surface Ti, 2.57 Å", "adsorbate C (which had bonds to 1 C, 1 H and 1 S) to surface Si, 1.95 Å"], "energy_from_the_same_zero_eV": -1.51}, {"binding": "Its S is bonded to 1 Ti of the surface; 3 of its C are each bonded to 1 Si and 1 Ti of the surface; 1 of its C is bonded to 1 Si of the surface. It has gone into one of the slab's bonds. Within the slab 1 Si–Si bond opened.", "energy_from_the_same_zero_eV": -1.2}], "structure": {"about": "In Å, from the slab's nearest atom, with z along the outward normal.", "cell_ang": [[12.547, 0.0, 0.0], [-1.763, 12.492, 0.0], [0.0, 0.0, 27.0]], "adsorbate": ["C 0.57 2.64 2.25", "C 1.00 1.35 2.25", "C -0.05 0.34 1.91", "S -1.66 1.19 2.22", "C -0.87 2.82 1.92", "H 1.19 3.48 2.54", "H 2.00 1.04 2.53", "H -0.02 -0.57 2.51", "H -1.38 3.58 2.51"], "nearest_atoms_of_the_slab": ["Si 0.00 0.00 0.00", "Si -1.01 3.14 0.00", "Ti -2.79 0.73 -0.12", "Ti 1.72 2.39 -0.13", "Si 2.48 -0.13 -0.24", "Si 0.75 5.01 -0.17", "Ti -1.95 5.55 -0.24", "Ti 0.91 -2.41 -0.24", "Si -3.52 3.25 -0.24", "Si -1.81 -1.89 -0.16", "Si 3.55 4.35 -0.17", "Si 4.42 1.89 -0.18"]}}, "as_the_other_functionals_relaxed_it": {"rev-vdW-DF2": {"lattice_longer_by_percent": 0.6, "bond_from_its_S_to_Ti_ang": 2.66}, "optB88-vdW": {"lattice_longer_by_percent": 1.0, "bond_from_its_S_to_Ti_ang": 2.66}}, "orbital_levels_from_the_vacuum_eV": {"about": "An empty level within 1.2 eV of the vacuum is left out.", "r²SCAN+rVV10": {"free_adsorbate": {"highest_filled": -6.04}}}, "runs_below": "They are those on the slab with its adsorbate, and any that ran out of memory. The references' had like inputs, and are left out with their warnings. The first steps were stopped after six on purpose, which the DFT code can call a failure.", "run_times": ["relaxations with a learned potential, and not DFT (105 atoms): 25 s on one shared H100.", "search for poses with the learned potential PET-MAD-S 1.6.0 and D3 (105 atoms): 675 s on 16 vCPUs (Intel Xeon).", "r²SCAN+rVV10 first steps from several poses in the DFT code, 3 runs (105 atoms): 865 to 1,336 s each on 8 vCPUs (AMD EPYC, Intel Xeon).", "r²SCAN+rVV10 relaxation (105 atoms): 582 s on 8 vCPUs (Intel Xeon).", "r²SCAN+rVV10 single point, 3 runs (105 atoms): 244 to 550 s each on 16 vCPUs (AMD EPYC, Intel Xeon).", "rev-vdW-DF2 relaxation (105 atoms): 946 s on 8 vCPUs (Intel Xeon).", "rev-vdW-DF2 single point (105 atoms): 115 s on 16 vCPUs (Intel Xeon).", "vdW-DF2 relaxation (105 atoms): 823 s on 8 vCPUs (AMD EPYC).", "vdW-DF2 single point (105 atoms): 110 s on 16 vCPUs (Intel Xeon).", "optB88-vdW relaxation (105 atoms): 433 s on 8 vCPUs (Intel Xeon).", "optB88-vdW single point (105 atoms): 142 s on 16 vCPUs (Intel Xeon)."]}